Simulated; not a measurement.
{"formula": "Li3YI6", "space_group": "C2", "property": "band gap under pressure", "method": {"name": "r²SCAN+rVV10, from cells of slightly less and more volume with the shape and atoms relaxed, at 0 K", "program": "dft", "known_error": "In our tests of r²SCAN on nine mostly stiff crystals without moments, the gap's dE/d ln V was on average 1.0 eV from the measured one and its dE/dP 7 meV per GPa, though a soft crystal's error per GPa can be many times that."}, "notes": ["The slopes leave out spin–orbit coupling, which can change them.", "The remaining notes are on the crystal's structure and ground state.", "The gap of a halide in r²SCAN+rVV10 is typically 25 to 35% too narrow, by our tests.", "With spin–orbit coupling a gap in r²SCAN+rVV10 is usually too narrow, so it needn't be nearer the real one than the gap without."], "values": {"gap_slope_with_pressure_meV_per_GPa": -144, "gap_slope_with_log_volume_eV": 2.36, "least_direct_gap_slope_with_log_volume_eV": 1.82, "hydrostatic_bulk_modulus_GPa": 16.4}, "structure": {"cell": {"a": 7.382, "b": 12.784, "c": 7.378, "beta": 109.32}, "sites": [["Li", "2a", 0, 0, 0], ["Li", "2a", 0, 0.3427, 0], ["Li", "2b", 0, 0.5134, 0.5], ["Y", "2a", 0, 0.6699, 0], ["I", "4c", 0.2446, 0.5015, 0.254], ["I", "4c", 0.2447, 0.166, 0.2462], ["I", "4c", 0.2513, 0.8383, 0.2441]], "relaxed_in": "r²SCAN+rVV10", "starting_structure": "a calculated one, made by putting other elements into a structure from the Materials Project or the Crystallography Open Database and relaxing it with the learned potential PET-OMat"}, "ground_state": {"method": "r²SCAN+rVV10", "program": "dft", "energy_above_hull_meV_per_atom": 2, "band_gap_eV": 3.47, "band_gap_with_spin_orbit_eV": 3.12, "magnetic_order": "none"}, "notes_on_the_results": {"notes": ["With 2% less and more volume (steps of 0.02 in ln V), and the shape and atoms relaxed, the pressure changes by +0.35 and −0.30 GPa, which is a bulk modulus of 16.4 GPa. Each 1% of volume changes a by 0.32%, b by 0.29% and c by 0.36%, and the angles too.", "The r²SCAN+rVV10 gap changes by −48 meV when squeezed and by +46 meV when stretched, so dE/d ln V is 2.36 eV and dE/dP is −143.9 meV per GPa.", "The least direct gap changes by −37 meV when squeezed and by +36 meV when stretched, so its dE/d ln V is 1.82 eV and its dE/dP is −111.2 meV per GPa."]}, "run_times": {"this_property": ["r²SCAN+rVV10 relaxation in a fixed cell, 7 runs (10 atoms, 5×5×5 k-mesh): from 21 s (4 steps) to 54 s (3 steps) on 16 vCPUs (Intel Xeon), summing to 3.5 min.", "r²SCAN+rVV10 single point with band energies, 2 runs (10 atoms, bands at 25 k-points): 10 s (3×3×3 k-mesh) and 24 s (30 k-points) on 4 vCPUs.", "r²SCAN+rVV10 single point with band energies (10 atoms, 3×3×3 k-mesh, bands at 57 k-points): 33 s on 16 vCPUs (Intel Xeon).", "Together these used 68 vCPU-minutes."]}}